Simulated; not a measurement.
{"formula": "CaMg2Ga10", "space_group": "Fmmm", "property": "optical response and colour of a metal", "method": {"name": "r²SCAN", "program": "dft", "known_error": "In our tests on 21 metals, its reflectance near 633 nm missed the measured one by 4 percentage points in the median, but by 19 to 28 in copper, TiN and AuAl₂, and in an earlier test by 38 in VN."}, "notes": ["The spectrum is that of independent particles, without local fields or spin–orbit coupling. The free electrons' damping isn't calculated, but taken as 0.1 eV. The transitions between bands are smeared by 0.1 eV, and their lifetimes, which would smooth peaks and dips, are left out.", "A reflectance is a flat surface's at normal incidence, and the colour is that of its mirror reflection in daylight. They and ε are means over polarisations. The film is free-standing and has that mean ε, and the sunlight is AM1.5G. The sphere is far smaller than the wavelength, and a value for a range is a mean over photon energy.", "The lowest plasmon is taken as the first energy at which ε₁ rises through zero with an ε₂ under 2, or under 5 if that zero is sharp. The strongest peak of energy loss can lie far higher. Over 8 eV ε₁ often grazes zero, so the plasmon can be many eV wide, and another zero could have counted. Its energy hasn't been tested against measurement."], "values": {"unscreened_plasma_energy_of_free_electrons_eV": 6.97, "least_unscreened_plasma_energy_over_polarisations_eV": 6.42, "polarisation_of_plasmon_and_onset": "along c", "lowest_plasmon_eV": 13.19, "interband_onset_eV": null, "reflectance_percent": {"450 nm": 80, "550 nm": 79, "633 nm": 79, "650 nm": 79}, "permittivity_at_633_nm": {"ε1": -30, "ε2": 33}, "interband_ε2": {"0.5 eV": 153, "0.75 eV": 96, "1 eV": 61, "1.25 eV": 50, "1.5 eV": 42, "2 eV": 31, "3 eV": 12, "5 eV": 2.3}, "plasmonic_quality_−ε1/ε2_at_633_nm": 0.91, "colour_CIELAB": {"L*": 91, "a*": 0, "b*": -1, "C*": 1}, "sunlight_absorbed_by_an_opaque_piece_percent": 19, "daylight_through_a_10_nm_film_percent": 10, "width_of_hyperbolic_range_eV": 0.0, "absorption_of_a_small_sphere_in_water_um2_per_um3": {"400 to 700 nm": 6.0, "700 to 1350 nm": 2.0}, "mean_interband_ε2_from_800_to_2500_nm": 74}, "structure": {"cell": {"a": 6.024, "b": 12.704, "c": 13.186}, "sites": [["Ca", "4a", 0, 0, 0], ["Mg", "8d", 0.25, 0, 0.25], ["Ga", "8e", 0.25, 0.25, 0], ["Ga", "16m", 0, 0.1141, 0.393], ["Ga", "16m", 0, 0.1782, 0.1759]], "relaxed_in": "r²SCAN", "starting_structure": "a calculated one from the Alexandria database"}, "ground_state": {"method": "r²SCAN", "program": "dft", "energy_above_hull_meV_per_atom": 166, "magnetic_order": "none"}, "notes_on_the_results": {"notes": ["The free electrons' plasma energy is 6.97 eV (7.2 along a, 6.4 along b and 7.3 along c). The plasmon is given for light polarised along c, where the crystal conducts best. With the transitions between bands, the lowest plasmon lies at 13.19 eV, where that polarisation's ε₁ rises through zero and ε₂, with the free electrons' part, is 0.06.", "For light polarised along c, the ε₂ of the transitions between bands is already over 1 at 0.3 eV, the lowest energy that is looked at, so no onset is given. A clear window, in which it stays under 1 just above the plasmon, is looked for only where the plasmon lies under 5 eV.", "At 633 nm, depending on the polarisation, it reflects 79% along a, 75% along b and 84% along c, a contrast of 9 points.", "The absorption of a small sphere of it in water has no strong, clear peak between 0.5 and 5 eV, but rises to 62 μm² per μm³ by 5 eV. The sphere's plasmon needs ε₁ near −3.5 and a small ε₂."]}, "run_times": {"this_property": ["r²SCAN single point with independent-particle optics (13 atoms, 256 k-points, 128-point k-mesh for the optics, 161 bands, k·p interpolation between the k-points): 2.2 min on 4 vCPUs (AMD EPYC)."]}}